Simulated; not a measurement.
{"formula": "BaMg2OsH8", "space_group": "P4_2/mmc", "property": "surface energy and band edges", "of": {"face": "(1 0 2)", "terminations": ["half a plane of H, with Ba at 0.68 Å beneath it as cut", "half a plane of H, with Mg at 0.12 Å beneath it as cut"]}, "method": {"name": "r²SCAN on a slab, with HSE06 for the band edges that are marked so", "program": "dft", "known_error": "In our tests on ten faces, ionisation energies were on average 0.4 eV off in HSE06 and 0.8 in r²SCAN, and up to 1.1 and 1.7 too low (MgO), and seven faces' affinities 0.3 and 0.4 eV off on average, and up to 0.9 and 1.2; the surface energy is untested."}, "notes": ["The band edges are the crystal's own, and leave out the face's states in the gap, which either side may hold.", "The cut leaves half of one plane on each side, and a face that ends in a whole plane can have very different values.", "The cut breaks 8.2 Mg–H (1.95 to 2.12 Å), 5.5 Ba–H (2.68 to 2.78 Å) and 1.4 Os–H (1.69 Å) bonds per nm², besides 11.0 Ba–H (3.22 Å) and 2.7 Mg–H (2.53 Å) contacts, for the two new faces together.", "The slab's two sides differ, so its energy and stress are their means, and any pair of numbers is in the order of the terminations.", "The slab is bare and stoichiometric. A learned potential (PET-OMat) chose its cut and starting positions, from which r²SCAN relaxed it, with its middle held. A reconstruction may have been missed.", "The values leave out spin–orbit coupling.", "The remaining notes are on the crystal's structure and ground state.", "The gap in r²SCAN is typically 20 to 30% too narrow, by our tests."], "caution": "Some of these results are doubtful; see the notes after them.", "values": {"mean_surface_energy_J_per_m2": 0.74, "ionisation_energy_eV": [4.57, 4.95], "electron_affinity_eV": [2.05, 2.43], "ionisation_energy_hse06_eV": [5.07, 5.46], "electron_affinity_hse06_eV": [1.76, 2.14], "filled_surface_states_above_valence_top_eV": 0.42, "mean_tensile_surface_stress_averaged_over_directions_N_per_m": 0.5, "outer_atoms_move_out_from_slab_middle_A": [{"H": -0.15}, {"H": 0.13}]}, "structure": {"cell": {"a": 4.964, "c": 10.809}, "sites": [["Ba", "2c", 0, 0.5, 0], ["Mg", "4i", 0, 0.5, 0.3604], ["Os", "2e", 0, 0, 0.25], ["H", "4g", 0, 0, 0.0936], ["H", "4k", 0.2498, 0.5, 0.5], ["H", "8n", 0.2436, 0.2436, 0.25]], "relaxed_in": "r²SCAN", "starting_structure": "a measured one from the Crystallography Open Database", "slab": {"atoms": 120, "thickness_A": 18.3, "surface_cell": {"a": 4.96, "b": 14.68, "gamma": 90.0}}}, "ground_state": {"method": "r²SCAN", "program": "dft", "energy_above_hull_meV_per_atom": 0, "magnetic_order": "none"}, "notes_on_the_results": {"notes": ["Relaxing forms new Mg–H bonds of 1.85 Å in place of severed ones.", "Another cut of this face, which the learned potential puts about as low or lower, wasn't calculated to the end or failed a check."]}, "run_times": {"this_property": ["The learned potential PET-OMat, first guess at the structure, which DFT may not use (24 atoms): 10 s on 4 vCPUs (AMD EPYC).", "The learned potential PET-OMat, screening and relaxations of candidate slabs, 3 runs (at most 128 atoms): from 1.8 min (1 face) to 8.4 min (12 faces) on 16 vCPUs, summing to 13 min.", "r²SCAN relaxation in a fixed cell, 6 runs (8 k-points, cell with vacuum): from 19 s (48 atoms, 6 steps) to 95 s (120 atoms, 8 steps) on 16 vCPUs (AMD EPYC), summing to 4.7 min.", "r²SCAN single point, 16 runs: from 8 s (48 atoms, 45 k-points) to 3.2 min (120 atoms, 44 k-points, cell with vacuum) on 16 vCPUs, summing to 14 min.", "r²SCAN single point, 3 runs: from 14 s (24 atoms, 70 k-points) to 46 s (48 atoms, 6 k-points, cell with vacuum) on 4 vCPUs, summing to 98 s.", "r²SCAN single point with band energies, 3 runs (cell with vacuum): from 41 s (96 atoms, 15 k-points, bands at 18 k-points) to 2.4 min (120 atoms, 10 k-points, bands at 18 k-points) on 16 vCPUs (AMD EPYC), summing to 4.4 min.", "r²SCAN single point with band energies, 2 runs (24 atoms, bands at 1 k-point): 9 s (36 k-points) and 26 s (75 k-points) on 4 vCPUs.", "HSE06 single point with band energies (24 atoms, 75 k-points, bands at 5 k-points): 24 s on 16 vCPUs (AMD EPYC).", "HSE06 single point, 3 runs (cell with vacuum): from 35 s (48 atoms, 6 k-points) to 89 s (72 atoms, 6 k-points) on 16 vCPUs (AMD EPYC), summing to 3.3 min.", "Together these used 11 vCPU-hours.", "These runs were for 5 cuts of its faces together."]}}